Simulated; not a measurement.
{"formula": "Ba6Ge25", "space_group": "P4_132", "property": "relaxed structure and ground state", "method": {"name": "BLYP", "program": "dft", "in_general": "The crystal is relaxed with density functional theory in a plane-wave PAW code, using BLYP, a GGA functional, with spin. DFT starts from a learned potential's guess (PET-MAD or PET-OMat) where that lies near the starting structure, and from the starting structure too where the guess goes far. A few collinear magnetic orders are tried wherever a moment survives, and the relaxation keeps the starting symmetry unless such an order lowers it. All this is at 0 K, for perfectly ordered crystals, without zero-point energy, spin–orbit coupling, a Hubbard U or long-range dispersion forces."}, "structure": {"cell": {"a": 15.243}, "sites": [["Ba", "4a", 0.375, 0.375, 0.375], ["Ba", "8c", 0.0555, 0.0555, 0.0555], ["Ba", "12d", 0.125, 0.184, 0.434], ["Ge", "8c", 0.2132, 0.2132, 0.2132], ["Ge", "8c", 0.8262, 0.8262, 0.8262], ["Ge", "12d", 0.125, 0.825, 0.075], ["Ge", "24e", -0.0045, 0.2922, 0.0423], ["Ge", "24e", 0.0102, 0.3701, 0.3194], ["Ge", "24e", 0.0883, 0.5821, 0.6467]], "relaxed_in": "BLYP", "starting_structure": "a measured one from the Crystallography Open Database", "before_relaxation": {"space_group": "P4_132", "cell": {"a": 14.556}, "sites": [["Ba", "4a", 0.375, 0.375, 0.375], ["Ba", "8c", 0.0607, 0.0607, 0.0607], ["Ba", "12d", 0.125, 0.1887, 0.4387], ["Ge", "8c", 0.2182, 0.2182, 0.2182], ["Ge", "8c", 0.8249, 0.8249, 0.8249], ["Ge", "12d", 0.125, 0.8309, 0.0809], ["Ge", "24e", 0.0001, 0.2962, 0.0429], ["Ge", "24e", 0.0101, 0.3767, 0.3147], ["Ge", "24e", 0.0834, 0.5847, 0.6468]]}}, "values": {"volume_Å3_per_atom": 28.56, "density_g_per_cm3": 4.95, "formation_energy_eV_per_atom": -0.27, "band_gap_eV": 0.0, "magnetic_order": "none"}, "measured": ["The calculation began from the structure of COD 8103608 (Carrillo-Cabrera et al., Zeitschrift fuer Kristallographie - New Crystal Structures, 2000)."], "notes_on_the_results": {"notes": ["Relaxed Ba₆Ge₂₅: space group P4_132, 124 atoms in the primitive cell, 28.56 Å³ per atom, 4.95 g/cm³", "Neighbours: Ba1 has 6 Ge at 3.59 Å [5 more Ge at 4.27 to 4.31 Å]. Ba2 has 19 Ge at 3.48 to 3.80 Å [1 more Ge at 4.16 Å]. Ba3 has 12 Ge at 3.50 to 4.09 Å [4 more Ge at 4.32 to 4.38 Å]. Ge1 and Ge6 have 3 Ge at 2.61 to 2.65 Å and 3 Ba at 3.50 to 3.80 Å [more Ba from 4.16 Å]. Ge2 has 4 Ge (1 at 2.58 and 3 at 2.65 Å) and 1 Ba at 3.48 Å. Ge3 has 4 Ge (2 at 2.61 and 2 at 2.70 Å) and 2 Ba at 3.68 Å [3 more Ba at 4.31 to 4.38 Å]. Ge4 and Ge5 have 4 Ge at 2.60 to 2.72 Å and 4 Ba at 3.55 to 4.09 Å.", "Formation energy: −0.270 eV per atom, from bcc Ba (space group Im-3m) and Ge (space group Fd-3m).", "Magnetism: no moments survive from a start with parallel spins.", "Band gap (BLYP): none, or under 0.05 eV, as the valence and conduction bands touch or nearly do. The density of states at the Fermi level, averaged over about 0.1 eV, is 0.45 per eV per atom."]}, "run_times": {"this_calculation": ["The learned potential PET-MAD, first guess at the structure, which DFT may not use (124 atoms): 21 s on 4 vCPUs (AMD EPYC).", "BLYP single point, 2 runs (124 atoms): 1.8 min (4 k-points, spin-polarised) and 2.7 min (32 k-points) on 16 vCPUs.", "BLYP relaxation (124 atoms, 3×3×3 k-mesh, 8 steps): 10 min on 16 vCPUs (Intel Xeon).", "BLYP single point with band energies (124 atoms, 3×3×3 k-mesh, bands at 17 k-points): 4.7 min on 16 vCPUs (AMD EPYC).", "Together these used 5.2 vCPU-hours."]}}